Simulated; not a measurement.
{"formula": "Y2Ag4Al3", "space_group": "Fmmm", "property": "relaxed structure and formation energy", "method": {"name": "r²SCAN", "program": "dft", "known_error": "On alloys and other crystals with few anions or none in our tests, it missed measured formation enthalpies by 0.05 eV per atom and volumes by 1.5% on average. Its competing phases and elements may have used any of our builds. Put on one zero, their energies agreed within 0.13 meV per atom in nine of ten, but about one magnetic run in fifty ended in another state."}, "notes": ["A learned potential took the relaxation's first steps, and DFT finished it. No distortion of lower symmetry was looked for, except any that an order of spins or orbitals brings, so the crystal may be unstable against one.", "The hull is built from a list of measured and predicted phases of these elements, in the same method. Most of those were relaxed by a learned potential and then loosely by DFT, which in a few left the potential's cell as it was.", "In our tests the cohesive energies of 22 transition metals missed by 0.4 eV per atom on average, and a compound carries its elements' errors in proportion.", "The states at the Fermi level are averaged over about 0.1 eV.", "A label such as Al1 counts that element's sites, in the structure's order.", "The formation energy is relative to hcp Y (ferromagnetic in r²SCAN, unlike the real metal; the moments lower that metal by about 40 meV per Y atom), fcc Ag and fcc Al."], "caution": "Some of these results are doubtful; see the notes after them.", "structure": {"cell": {"a": 5.314, "b": 9.405, "c": 13.765}, "sites": [["Y", "8i", 0, 0, 0.369], ["Ag", "16m", 0, 0.1628, 0.1691], ["Al", "4a", 0, 0, 0], ["Al", "8e", 0.25, 0.25, 0]], "relaxed_in": "r²SCAN", "before_relaxation": {"source": "a guess, made by putting other elements into another crystal's structure, and relaxing or resizing it with learned potentials", "space_group": "Fmmm", "cell": {"a": 5.356, "b": 9.372, "c": 13.776}, "sites": [["Y", "8i", 0, 0, 0.3673], ["Ag", "16m", 0, 0.1645, 0.1674], ["Al", "4a", 0, 0, 0], ["Al", "8e", 0.25, 0.25, 0]]}}, "values": {"formation_energy_eV_per_atom": -0.406, "energy_above_hull_meV_per_atom": 9, "cohesive_energy_eV_per_atom": 3.79, "band_gap_eV": 0.0, "states_at_fermi_level_per_eV_per_atom": 0.33, "unenhanced_sommerfeld_coefficient_mJ_per_K2_per_mol_of_atoms": 0.77, "density_g_per_cm3": 6.66, "volume_Å3_per_atom": 19.11, "magnetic_order": "none", "dimensions_of_bonding": 3, "is_polar": false, "nearest_neighbours_Å": {"Al–Al": 2.66, "Ag–Ag": 2.76, "Y–Ag": 3.11}, "neighbours": {"Y": "8 Ag (4 at 3.11, 2 at 3.15 and 2 at 3.21 Å), 6 Al (2 at 3.21 and 4 at 3.25 Å) and 1 Y at 3.61 Å", "Ag": "6 Ag at 2.76 to 3.47 Å, 3 Al (1 at 2.79 and 2 at 2.80 Å) and 4 Y (2 at 3.11, 1 at 3.15 and 1 at 3.21 Å)", "Al1": "4 Al at 2.70 Å, 4 Ag at 2.79 Å and 4 Y at 3.21 Å [icosahedron]", "Al2": "4 Al (2 at 2.66 and 2 at 2.70 Å), 4 Ag at 2.80 Å and 4 Y at 3.25 Å [icosahedron]"}, "lowest_mixture_of_other_formulas": [{"formula": "Y6Ag16Al7", "space_group": "Fm-3m", "share_of_atoms": 0.707, "formation_energy_eV_per_atom": -0.349, "structure_is_by_analogy": true}, {"formula": "Y3Ag2Al7", "space_group": "R-3m", "share_of_atoms": 0.26, "formation_energy_eV_per_atom": -0.5, "structure_is_by_analogy": true}, {"formula": "YAgAl", "space_group": "Imm2", "share_of_atoms": 0.033, "formation_energy_eV_per_atom": -0.469, "structure_is_by_analogy": true}], "energy_above_that_mixture_meV_per_atom": -14}, "notes_on_the_results": {"notes": ["In a separate calculation of its elastic constants at 0 K, a strain lowered the structure's energy, so it came out mechanically unstable. These values are for it undistorted.", "The crystal lies 9 meV per atom above another structure of this formula, one from our own calculations in space group C2/m. That structure has a formation energy of −0.415 eV per atom and 19.0 Å³ per atom, and is listed with 9 atoms in its primitive cell. On its own mesh of k-points, that structure's gap is zero in r²SCAN.", "The relaxed crystal is itself among the listed phases, one built by analogy with a form of Y₂Ag₄Zn₃.", "No lower state came from starting with parallel or opposed spins."]}, "run_times": {"relaxation_and_ground_state": ["The learned potential PET-MAD, first guess at the structure, which DFT may not use (9 atoms): 14 s on 4 vCPUs (AMD EPYC).", "r²SCAN single point, 7 runs (9 atoms): from 11 s (240 k-points, light settings) to 26 s (240 k-points, spin-polarised, light settings) on 4 vCPUs (AMD EPYC), summing to 2.1 min.", "r²SCAN single point, 4 runs (18 atoms, 120 k-points, spin-polarised, light settings): 12 to 14 s each on 16 vCPUs (AMD EPYC), summing to 51 s.", "r²SCAN relaxation, 2 runs (9 atoms, 5 steps): 8 s (240 k-points) and 17 s (600 k-points) on 16 vCPUs (AMD EPYC).", "r²SCAN single point with band energies (9 atoms, 240 k-points, bands at 218 k-points): 10 s on 16 vCPUs (AMD EPYC).", "Together these used 32 vCPU-minutes."]}}